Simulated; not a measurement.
{"formula": "Sr2CuGa3", "space_group": "Fmmm", "property": "electric field gradients and quadrupole couplings", "method": {"name": "r²SCAN", "program": "dft", "known_error": "In our tests on 74 crystals, none a known magnet or with a U, 83 quadrupole couplings lay typically 10% from the measured ones, but small ones can be far off, and in four salts with nearly degenerate d orbitals Fe's Mössbauer splittings were mostly 1.6 to 3 times too large."}, "notes": ["The gradients are for atoms at rest. Vzz is the tensor's principal value of largest size. A coupling is the size of eQVzz/h, for the isotope's tabulated quadrupole moment Q (Stone, IAEA, INDC(NDS)-0833, 2021). A site's number counts its element's sites in the structure's order.", "The gradients are those of the magnetic state, whose order, uneven filling of the orbitals or slight distortion can give a site a gradient or an asymmetry that the structure's symmetry forbids. Where it makes a site's atoms differ, the largest is given. An NQR line leaves out the hyperfine field of that order, which would split it."], "caution": "Some of these results are doubtful; see the notes after them.", "values": {"sites": {"Sr1": {"Vzz_1e21_V_per_m2": -2.37, "asymmetry": 0.49, "isotope": "87Sr", "quadrupole_coupling_size_MHz": 17.5, "highest_NQR_line_MHz": 2.85}, "Sr2": {"Vzz_1e21_V_per_m2": -1.84, "asymmetry": 0.93, "isotope": "87Sr", "quadrupole_coupling_size_MHz": 13.5, "highest_NQR_line_MHz": 2.09}, "Cu": {"Vzz_1e21_V_per_m2": 7.89, "asymmetry": 0.02, "Vzz_axis": "along a", "isotope": "63Cu", "quadrupole_coupling_size_MHz": 42.0, "highest_NQR_line_MHz": 21.0}, "Ga1": {"Vzz_1e21_V_per_m2": 5.7, "asymmetry": 0.6, "isotope": "69Ga", "quadrupole_coupling_size_MHz": 23.6, "highest_NQR_line_MHz": 12.5}, "Ga2": {"Vzz_1e21_V_per_m2": 6.87, "asymmetry": 0.54, "isotope": "69Ga", "quadrupole_coupling_size_MHz": 28.4, "highest_NQR_line_MHz": 14.9}}}, "structure": {"cell": {"a": 8.959, "b": 8.747, "c": 15.129}, "sites": [["Sr", "8f", 0.25, 0.25, 0.25], ["Sr", "8g", 0.2415, 0, 0], ["Cu", "8i", 0, 0, 0.1668], ["Ga", "8i", 0, 0, 0.331], ["Ga", "16m", 0, 0.2497, 0.0849]], "relaxed_in": "r²SCAN", "starting_structure": "a calculated one from the Alexandria database"}, "ground_state": {"method": "r²SCAN", "program": "dft", "energy_above_hull_meV_per_atom": 48, "magnetic_order": "antiferromagnetic"}, "notes_on_the_results": {"notes": ["By Löwdin's projections, Cu's d orbitals hold 9.73 electrons, and dxy + dx²−y² − (dxz + dyz)/2 − dz² is −0.05, with z along the axis of Vzz. These counts move charge from anions to cations, so they compare only between sites with like neighbours, and to about 0.03 electron. A positive imbalance makes Vzz more positive, but uneven p orbitals, which aren't counted, often outweigh it.", "At Sr1, Sr2, Ga1 and Ga2, a coarser mesh of k-points may change the gradient by up to a quarter, or by 0.04 × 10²¹ V/m² where it is small.", "Where the asymmetry is near 1, Vzz's sign and axis say little.", "The remaining notes are on the crystal's structure and ground state.", "Only some starts reach its moments, and DFT often gives such a metal moments that the real one lacks, so this one's may not be real."]}, "run_times": {"this_property": ["r²SCAN single point with electric field gradients, 2 runs (24 atoms, spin-polarised): 1.9 min (144 k-points) and 3.2 min (300 k-points) on 16 vCPUs (Intel Xeon).", "r²SCAN single point (24 atoms, 144 k-points, spin-polarised): 2.0 min on 16 vCPUs (Intel Xeon).", "Together these used 1.9 vCPU-hours."]}}